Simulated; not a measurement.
{"formula": "Cu3VO4", "space_group": "I-42m", "property": "piezoelectric response", "method": {"name": "r²SCAN, from the Berry phases and stresses of strained cells, the Born charges and the vibrations at Γ, at 0 K", "program": "dft", "known_error": "In our tests of r²SCAN on three crystals like wurtzite, d₃₃ was 2 to 20% from the measured one, and a soft crystal's coefficients, or those whose electrons' and atoms' parts largely cancel, can be much further off."}, "notes": ["The remaining notes are on the crystal's structure and ground state.", "A real form can lie above another if it is made at high pressure or temperature. DFT can also misrank two forms, as r²SCAN puts rutile above anatase, and hcp Co above bcc.", "r²SCAN binds monovalent Cu in oxides too weakly against divalent Cu and the metal, by about 0.1 eV for each Cu atom in our test against measurement. So it makes Cu₂O unstable against CuO and Cu, though the real one is stable.", "r²SCAN puts Cu's and Ag's filled d levels too high, so such a compound's gap is typically 0.8 to 1.5 eV too narrow, and can close."], "caution": "The crystal's structure or ground state is in some doubt; see the notes after the results.", "values": {"largest_longitudinal_e_C_per_m2": null, "largest_longitudinal_d_pC_per_N": null, "largest_shear_d_pC_per_N": null, "size_of_hydrostatic_d_pC_per_N": null, "largest_longitudinal_g_mV_m_per_N": null, "largest_thickness_coupling_k2_percent": null, "largest_shear_thickness_coupling_k2_percent": null, "largest_clamped_film_e31f_C_per_m2": null, "largest_harvesting_figure_GPa": null, "e_C_per_m2": null, "d_pC_per_N": null}, "structure": {"cell": {"a": 4.534, "c": 8.929}, "sites": [["Cu", "2a", 0, 0, 0], ["Cu", "4d", 0, 0.5, 0.25], ["V", "2b", 0, 0, 0.5], ["O", "8i", 0.2242, 0.2242, 0.3866]], "relaxed_in": "r²SCAN", "starting_structure": "a calculated one from the Materials Project"}, "ground_state": {"method": "r²SCAN", "program": "dft", "energy_above_hull_meV_per_atom": 53, "magnetic_order": "none"}, "notes_on_the_results": {"notes": ["No reliable coefficients were found. A vibration at Γ is imaginary, at 53i cm⁻¹, so in r²SCAN the crystal would distort, unless zero-point motion or heat holds it. The response to a strain is given only at a minimum. That vibration's kinetic energy is 79% Cu and 13% V. Moving the atoms along the vibration at 53i cm⁻¹ would lower the space group to Fmm2.", "The remaining notes are on the crystal's structure and ground state.", "Another structure of this formula, one built by analogy with a form of Ag₃VO₄, in space group C2/c, lies 24 meV per atom below the crystal."]}, "run_times": {"this_property": ["r²SCAN DFPT Γ-point phonons, permittivity and Born charges with their ground state (8 atoms, 432 k-points, 576-point k-mesh for the field's response in a reduced basis): 9.9 min on 16 vCPUs (Intel Xeon)."]}}